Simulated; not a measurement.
{"formula": "La3ZnO", "space_group": "Imma", "property": "optical response and colour of a metal", "method": {"name": "r²SCAN+rVV10", "program": "dft", "known_error": "In our tests on 21 metals, its reflectance near 633 nm missed the measured one by 4 percentage points in the median, but by 19 to 28 in copper, TiN and AuAl₂, and in an earlier test by 38 in VN."}, "notes": ["The spectrum is that of independent particles, without local fields or spin–orbit coupling. The free electrons' damping isn't calculated, but taken as 0.1 eV. The transitions between bands are smeared by 0.1 eV, and their lifetimes, which would smooth peaks and dips, are left out.", "A reflectance is a flat surface's at normal incidence, and the colour is that of its mirror reflection in daylight. They and ε are means over polarisations. The film is free-standing and has that mean ε, and the sunlight is AM1.5G. The sphere is far smaller than the wavelength, and a value for a range is a mean over photon energy.", "r²SCAN+rVV10 misplaces the f levels of La, so the transitions from or to them are unreliable.", "The lowest plasmon is taken as the first energy at which ε₁ rises through zero with an ε₂ under 2, or under 5 if that zero is sharp. The strongest peak of energy loss can lie far higher. Over 8 eV ε₁ often grazes zero, so the plasmon can be many eV wide, and another zero could have counted. Its energy hasn't been tested against measurement."], "values": {"unscreened_plasma_energy_of_free_electrons_eV": 3.0, "least_unscreened_plasma_energy_over_polarisations_eV": 2.94, "polarisation_of_plasmon_and_onset": "none, as they are those of the mean ε", "lowest_plasmon_eV": 8.28, "interband_onset_eV": null, "reflectance_percent": {"450 nm": 59, "550 nm": 65, "633 nm": 62, "650 nm": 61}, "permittivity_at_633_nm": {"ε1": -7.0, "ε2": 22}, "interband_ε2": {"0.5 eV": 61, "0.75 eV": 43, "1 eV": 37, "1.25 eV": 31, "1.5 eV": 27, "2 eV": 22, "3 eV": 6.6, "5 eV": 4.7}, "plasmonic_quality_−ε1/ε2_at_633_nm": 0.31, "colour_CIELAB": {"L*": 84, "a*": -4, "b*": 4, "C*": 6}, "sunlight_absorbed_by_an_opaque_piece_percent": 38, "daylight_through_a_10_nm_film_percent": 24, "width_of_hyperbolic_range_eV": 0.0, "absorption_of_a_small_sphere_in_water_um2_per_um3": {"400 to 700 nm": 23, "700 to 1350 nm": 5.0}, "mean_interband_ε2_from_800_to_2500_nm": 38}, "structure": {"cell": {"a": 7.172, "b": 9.995, "c": 6.932}, "sites": [["La", "4e", 0, 0.25, 0.072], ["La", "8g", 0.25, 0.5342, 0.25], ["Zn", "4e", 0, 0.25, 0.513], ["O", "4a", 0, 0, 0]], "relaxed_in": "r²SCAN+rVV10", "starting_structure": "a calculated one from the Alexandria database"}, "ground_state": {"method": "r²SCAN+rVV10", "program": "dft", "energy_above_hull_meV_per_atom": 14, "magnetic_order": "none"}, "notes_on_the_results": {"notes": ["The free electrons' plasma energy is 3.00 eV (2.9 along a, 3.0 along b and 3.1 along c). With the transitions between bands, the lowest plasmon lies at 8.28 eV, where the mean ε₁ rises through zero and ε₂, with the free electrons' part, is 1.8.", "The mean ε₂ of the transitions between bands is already over 1 at 0.3 eV, the lowest energy that is looked at, so no onset is given. A clear window, in which it stays under 1 just above the plasmon, is looked for only where the plasmon lies under 5 eV.", "At 633 nm, depending on the polarisation, it reflects 60% along a, 62% along b and 63% along c, a contrast of 3 points.", "The absorption of a small sphere of it in water has no strong, clear peak between 0.5 and 5 eV, but rises to 81 μm² per μm³ by 5 eV. The sphere's plasmon needs ε₁ near −3.5 and a small ε₂.", "From 0.67 eV to 1.14 eV, ε₁ is negative for one polarisation and positive for another, and that is the widest of several such stretches. But to count as hyperbolic it has to be larger in size than ε₂ in both, and no such range is 0.05 eV wide. Within that stretch it comes nearest at 1.00 eV, where ε is −4.6 + 41i along a, 4.8 + 39i along b and −4.9 + 34i along c."]}, "run_times": {"this_property": ["r²SCAN+rVV10 single point with independent-particle optics (10 atoms, 288 k-points, 141 empty bands): 20 min on 16 vCPUs (AMD EPYC)."]}}